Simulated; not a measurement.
{"defect": "a vacancy of Ga", "place": "3.3 Å into the GaN from interface 1, the Ga face, (0001), of GaN under SiO₂", "stack": "SiO₂ on the polar faces of GaN", "series": ["the Ga vacancy in a stack of SiO₂ on the polar faces of GaN, by its depth at interface 1, the Ga face, (0001), of GaN under SiO₂"], "model": "The clean cell has 266 atoms and is 11.5 × 11.5 Å in the plane. It repeats 12 Å of GaN and 13 Å of amorphous SiO₂, with no vacuum. In the plane the GaN has r²SCAN's lattice constant (a = 3.184 Å). The film is one small, fully bonded network of about 2.3 g/cm³, which stands in for the glass. Interface 1 has 12 Ga–O bonds to the film. Interface 2 has seven N–Si and four N–Ga bonds to the film, with four Ga atoms in the film beside it. Both faces' bonding was chosen by counting electrons, to fill every bond and to offset the crystal's polarisation. The cell has one threefold Ga atom and three threefold O atoms. The cell is one of 48 networks that were annealed by switching bonds under a model of springs, with six H atoms on chosen sorts of site. The learned potential PET-MAD relaxed the lowest, and r²SCAN chose among eight for a low energy, a clean gap, a small field in the channel and a usual density. The cell was aged until 47 anneals and pushes with PET-MAD proposed nothing that r²SCAN put 0.01 eV lower. r²SCAN then relaxed its atoms and its period. A real interface has many local structures, and this is only one.", "method": "Plane-wave PAW DFT in our DFT code, with waves that fade out about a cutoff of 510 eV and end at 561, the one k-point (¼, ¼, ¼) and 0.01 eV of Gaussian smearing. The meta-GGA r²SCAN and the screened hybrid HSE06 each relaxed all the atoms, at a fixed lattice. The learned potential PET-MAD, which knows no charge, relaxed 84 starts near this site and proposed 26 forms. Rough neutral single points, and then the relaxed states' orbitals, suggested which charges could be stable with the Fermi level between about -0.2 and 3.5 eV on HSE06's scale below. No charge past ±4 was tried, nor past ±2 in a cell that differs from the clean one only by an O atom or an added H. r²SCAN relaxed the likeliest forms, and some that were built by rule, with the charge +4, +3, +2, +1, 0, −1, −2 or −3. In each charge that it held, it also relaxed any new form among the lowest two that another learned potential found from those forms and 32 or more distortions. That search had two rounds, whose starts and forms are counted together, repeats included. The second had more and other distortions, and handed up to twice as many forms to r²SCAN. HSE06 relaxed the lowest of them and further starts, with the charge +4, +3, +2, +1, 0, −1, −2 or −3. Each charge's lowest state was then solved again, in every functional, with a free spin and a search for lower electronic states. A charge counts only if it stays at the defect. Its periodic images are removed by this study's own solution of Komsa and Pasquarello's model, with a Gaussian charge and a fitted dipole between layers of calculated permittivity, lined up at the far atoms. As a check, HSE06 relaxed each state again in a cell of twice the area, without that search. A layer's band edges are calculated apart, in the same functional on a k-mesh, and lined up by the potential at its inner atoms. They are the bulk material's, and lack a thin layer's confinement, though a monolayer's are those of the lone sheet. A crystal's have r²SCAN's shift from spin–orbit coupling, which nothing else has, and a glass's lie in the tails of its bands. No energy has vibrations or temperature.", "known_errors": "Against 10 measured levels of dangling bonds at Si and SiC under SiO₂, HSE06 was 0.58 eV off on average (28% of the gap). That failed our check, as it did no better between like cases than predicting no change. On Si its +1/0 levels were on average 0.31 eV too low (28%), and its 0/−1 levels 0.13 eV too high (12%). On SiC those of a C adatom over a second-layer C, which may not be the measured centre, were 2.01 eV too high (62%). On the hollow site, which was tried afterwards, its +1/0 level was 0.43 eV too low (13%), and its 0/−1 level 0.92 eV too high (28%). Against 46 measured levels of main-group defects in bulk crystals, placed in the middle of such stacks' channels, HSE06 gave a value for 43, and was 0.13 eV off on average (7% of the gap). That missed our marks, but beat predicting no change between like cases. Against 24 measured levels of transition metals placed likewise, HSE06 was 0.18 eV off on average (13% of the gap). That passed our check. Against 9 measured levels in insulators, which are less surely assigned, HSE06 gave a value for 7, and was 0.54 eV off on average (8% of the insulator's calculated gap), mostly too low. That missed our marks, but beat predicting no change between like cases. Against 36 measured valence offsets at insulators, HSE06 was 0.73 eV off on average (36% of their size), mostly too low. That missed our marks, but beat predicting no change between like cases. HSE06's isotropic hyperfine couplings were a median of 22% from 9 measured ones. That missed our marks, but beat predicting no change between like cases. This stack's HSE06 barrier for holes from GaN into amorphous SiO₂, at its (0001) face, is 1.16 eV (53%) under the median of 4 laboratories' measurements, which span 1.4 eV. This stack's HSE06 barrier for holes from GaN into amorphous SiO₂, at its (000-1) face, is 1.60 eV (60%) under the median of 2 laboratories' measurements, which span 1.1 eV. This stack's HSE06 barrier for electrons from GaN into amorphous SiO₂, at its (0001) face, is 0.31 eV (11%) over one laboratory's measurement. This stack's HSE06 barrier for electrons from GaN into amorphous SiO₂, at its (000-1) face, is 1.10 eV (52%) over one laboratory's measurement. A 4×4 k-mesh moved r²SCAN's formation energies of seven defects by up to 0.03 eV (about 1%) in a stack on Si that is 12 Å wide, and a Si vacancy's by 0.18 eV (about 5%) in one of 11 Å. The search for forms had one round unless the method says two, and it can miss a lower one, above all in a glass. After one round, a harder search put some charge over 0.1 eV lower in r²SCAN in 18 of 70 random defects, by 0.55 eV on average (19% of those formation energies) and up to 1.3. After two, a third round did so in 8 of 50 others, by 0.47 eV on average (23% of those formation energies) and up to 1.0. A state with fewer than two unpaired electrons had our DFT code's light search for lower electronic states, and its standard one lowered none of 180 such states. In 139 defects, VASP's r²SCAN levels on the same structures differed by 0.02 eV on average (0.8% of the first layer's HSE06 gap).", "notes": ["In HSE06's charge +4, +3 and +2 a neighbouring N has moved into the vacant site and left its own, which makes another defect. So a level between such a charge and another joins two different defects.", "A cell of twice the area moves HSE06's energy of charge +4 by +0.34 eV, −2 by +0.22 eV and −3 by +0.34 eV, so the values aren't converged to better than that.", "HSE06's charge +1 has opposed spins, and is a broken-symmetry state.", "At a level outside the gap of GaN, one of the two charges would in time give its carrier to those bands. It stays at the defect here, since this thin cell's gap is wider or its own atoms hold it."], "conventions": "Edges, levels and orbitals count from each functional's own valence edge of GaN, where that layer comes nearest to the defect. A formation energy has the Fermi level there, and exchanges atoms with α-Ga. A solid element has its r²SCAN structure, a dense k-mesh, and no spin unless it's Cr, Mn, Fe, Co or Ni. A hybrid's energy for a metal is a doubtful zero, as the program often warned there of an unstable state, and its search lowered Co and Ni by 0.1 to 0.3 eV an atom. Atoms keep their numbers in the clean stack. The near atoms' places count from the defect's centre, with z across the layers. Each is at its periodic image nearest that, so a bond may cross the cell's edge. An IAO charge is an atom's charge in our DFT code's intrinsic atomic orbitals. A distortion includes any shift of whole layers against each other, which so small a cell can exaggerate.", "the_site_in_the_clean_stack_in_HSE06": {"atoms": [{"atom": "Ga116", "bonds_angstrom": ["N 1.934", "N 1.935", "N 1.968", "N 2.019"], "bond_angles_degrees": [108.2, 108.3, 109.3, 109.4, 110.4, 111.1], "iao_charge": 0.85}], "distances_between_its_neighbours_angstrom": [3.16, 3.16, 3.18, 3.23, 3.25, 3.26]}, "band_edges_eV": {"HSE06": {"GaN": {"valence": 0.0, "conduction": 3.21}, "amorphous SiO₂": {"valence": -1.03, "conduction": 6.45}}, "HISS": {"GaN": {"valence": 0.0, "conduction": 4.06}, "amorphous SiO₂": {"valence": -1.32, "conduction": 7.22}}, "TASK": {"GaN": {"valence": 0.0, "conduction": 3.11}, "amorphous SiO₂": {"valence": -0.9, "conduction": 7.6}}, "r²SCAN": {"GaN": {"valence": 0.0, "conduction": 2.36}, "amorphous SiO₂": {"valence": -0.76, "conduction": 5.61}}, "G₀W₀ from HSE06, in the bulk crystal, on HSE06's scale, with no like correction to the defect's levels": {"known_error": "G₀W₀'s edges aren't shown to be better than the hybrids'. It has no vertex terms or vibrations, its gap of Si is 1.41 eV, or 26% over the 1.12 measured at room temperature, and a start from r²SCAN made seven crystals' gaps 6 to 15% narrower.", "GaN": {"valence": -0.8, "conduction": 3.11}}}, "lowest held charges as the Fermi level rises through the gap of GaN": {"HSE06": ["+3", "+2", "0", "−1", "−2", "−3"], "HISS": ["+4", "+3", "+1", "0", "−1", "−2", "−3"], "TASK": ["+3", "0", "−1", "−2", "−3"], "r²SCAN": ["+3", "0", "−1", "−2", "−3"]}, "charge_transition_levels": [{"charges": "+4/+3", "eV": {"HSE06": -0.2, "HISS": 0.2, "TASK": -0.76}, "against GaN": {"under the valence edge": ["HSE06", "TASK"], "in the gap": ["HISS"]}, "in_HSE06": {"both_charges_can_be_the_lowest": true, "mass_weighted_distortion_angstrom_root_u": 2.6, "from the edges of GaN, eV": {"over_valence": -0.2, "under_conduction": 3.41}, "from the edges of amorphous SiO₂, eV": {"over_valence": 0.82, "under_conduction": 6.65}, "at the fixed atoms of charge +4": {"vertical_level_eV": 0.65, "relaxation_energy_eV": 0.86}, "eV in a cell of twice the area": -0.39}}, {"charges": "+3/+2", "eV": {"HSE06": 0.79, "HISS": 1.08, "TASK": 0.8, "r²SCAN": 0.37}, "against GaN": {"in the gap": ["HSE06", "HISS", "TASK", "r²SCAN"]}, "in_HSE06": {"both_charges_can_be_the_lowest": true, "mass_weighted_distortion_angstrom_root_u": 7.6, "note": "The two charges differ in their bonds, so the distortion and any relaxation energy include that rebonding, which may have a barrier.", "from the edges of GaN, eV": {"over_valence": 0.79, "under_conduction": 2.42}, "from the edges of amorphous SiO₂, eV": {"over_valence": 1.82, "under_conduction": 5.66}, "at the fixed atoms of charge +3": {"vertical_level_eV": 1.96, "relaxation_energy_eV": 1.17}, "at the fixed atoms of charge +2": {"vertical_level_eV": -0.18, "relaxation_energy_eV": 0.97}, "eV in a cell of twice the area": 0.62}}, {"charges": "+3/0", "eV": {"HSE06": 0.81, "HISS": 0.95, "TASK": 0.27, "r²SCAN": 0.17}, "against GaN": {"in the gap": ["HSE06", "HISS", "TASK", "r²SCAN"]}}, {"charges": "+2/+1", "eV": {"HSE06": 1.12, "HISS": 0.78, "TASK": 0.1, "r²SCAN": 0.16}, "against GaN": {"in the gap": ["HSE06", "HISS", "TASK", "r²SCAN"]}, "in_HSE06": {"both_charges_can_be_the_lowest": false, "mass_weighted_distortion_angstrom_root_u": 11.2, "note": "The two charges differ in their bonds, so the distortion and any relaxation energy include that rebonding, which may have a barrier.", "from the edges of GaN, eV": {"over_valence": 1.12, "under_conduction": 2.09}, "from the edges of amorphous SiO₂, eV": {"over_valence": 2.14, "under_conduction": 5.33}, "at the fixed atoms of charge +2": {"vertical_level_eV": 2.54, "relaxation_energy_eV": 1.42}, "eV in a cell of twice the area": 1.14}}, {"charges": "+2/0", "eV": {"HSE06": 0.82, "HISS": 0.88, "TASK": 0.0, "r²SCAN": 0.07}, "against GaN": {"in the gap": ["HSE06", "HISS", "TASK", "r²SCAN"]}, "in_HSE06": {"both_charges_can_be_the_lowest": true, "mass_weighted_distortion_angstrom_root_u": 12.3, "note": "The two charges differ in their bonds, so the distortion and any relaxation energy include that rebonding, which may have a barrier.", "from the edges of GaN, eV": {"over_valence": 0.82, "under_conduction": 2.39}, "from the edges of amorphous SiO₂, eV": {"over_valence": 1.85, "under_conduction": 5.63}, "eV in a cell of twice the area": 0.83}}, {"charges": "+1/0", "eV": {"HSE06": 0.52, "HISS": 0.98, "TASK": -0.09, "r²SCAN": -0.02}, "against GaN": {"in the gap": ["HSE06", "HISS"], "under the valence edge": ["TASK", "r²SCAN"]}, "in_HSE06": {"both_charges_can_be_the_lowest": false, "mass_weighted_distortion_angstrom_root_u": 5.1, "from the edges of GaN, eV": {"over_valence": 0.52, "under_conduction": 2.69}, "from the edges of amorphous SiO₂, eV": {"over_valence": 1.55, "under_conduction": 5.92}, "at the fixed atoms of charge +1": {"vertical_level_eV": 1.05, "relaxation_energy_eV": 0.53}, "eV in a cell of twice the area": 0.52}}, {"charges": "0/−1", "eV": {"HSE06": 1.1, "HISS": 1.51, "TASK": 0.31, "r²SCAN": 0.6}, "against GaN": {"in the gap": ["HSE06", "HISS", "TASK", "r²SCAN"]}, "in_HSE06": {"both_charges_can_be_the_lowest": true, "mass_weighted_distortion_angstrom_root_u": 8.9, "that without the shift of the whole GaN against the rest": 7.9, "note": "The two charges differ in their bonds, so the distortion and any relaxation energy include that rebonding, which may have a barrier.", "note_on_the_distortion": "Its largest move is O152's, about 6 Å from the defect, and may be a rearrangement of the stack's own. The atoms within 5 Å of the defect give 5.2 Å√u.", "from the edges of GaN, eV": {"over_valence": 1.1, "under_conduction": 2.11}, "from the edges of amorphous SiO₂, eV": {"over_valence": 2.13, "under_conduction": 5.35}, "at the fixed atoms of charge 0": {"vertical_level_eV": 1.85}, "at the fixed atoms of charge −1": {"vertical_level_eV": 0.42, "relaxation_energy_eV": 0.68}, "eV in a cell of twice the area": 1.23}}, {"charges": "−1/−2", "eV": {"HSE06": 1.66, "HISS": 2.12, "TASK": 1.09, "r²SCAN": 1.16}, "against GaN": {"in the gap": ["HSE06", "HISS", "TASK", "r²SCAN"]}, "in_HSE06": {"both_charges_can_be_the_lowest": true, "mass_weighted_distortion_angstrom_root_u": 2.1, "from the edges of GaN, eV": {"over_valence": 1.66, "under_conduction": 1.55}, "from the edges of amorphous SiO₂, eV": {"over_valence": 2.68, "under_conduction": 4.79}, "at the fixed atoms of charge −1": {"vertical_level_eV": 2.33, "relaxation_energy_eV": 0.68}, "at the fixed atoms of charge −2": {"vertical_level_eV": 1.07, "relaxation_energy_eV": 0.58}, "eV in a cell of twice the area": 1.75}}, {"charges": "−2/−3", "eV": {"HSE06": 2.19, "HISS": 2.69, "TASK": 1.65, "r²SCAN": 1.68}, "against GaN": {"in the gap": ["HSE06", "HISS", "TASK", "r²SCAN"]}, "in_HSE06": {"both_charges_can_be_the_lowest": true, "mass_weighted_distortion_angstrom_root_u": 1.8, "from the edges of GaN, eV": {"over_valence": 2.19, "under_conduction": 1.02}, "from the edges of amorphous SiO₂, eV": {"over_valence": 3.22, "under_conduction": 4.26}, "at the fixed atoms of charge −2": {"vertical_level_eV": 2.91, "relaxation_energy_eV": 0.72}, "at the fixed atoms of charge −3": {"vertical_level_eV": 1.6, "relaxation_energy_eV": 0.59}, "eV in a cell of twice the area": 2.31}}], "U = E(q+1) + E(q−1) − 2E(q), in eV, by q": {"+3": {"HSE06": 0.99, "HISS": 0.89, "TASK": 1.57}, "+2": {"HSE06": 0.33, "HISS": -0.3, "TASK": -0.71, "r²SCAN": -0.21}, "+1": {"HSE06": -0.59, "HISS": 0.2, "TASK": -0.18, "r²SCAN": -0.18}, "0": {"HSE06": 0.58, "HISS": 0.53, "TASK": 0.4, "r²SCAN": 0.62}, "−1": {"HSE06": 0.56, "HISS": 0.61, "TASK": 0.78, "r²SCAN": 0.56}, "−2": {"HSE06": 0.53, "HISS": 0.56, "TASK": 0.56, "r²SCAN": 0.51}}, "charge_states": [{"charge": "+4", "formation_energy_eV": {"HSE06": 5.2, "HISS": 4.43}, "in_HSE06": {"net_spin_moment_mu_B": 1, "atoms": [{"atom": "N102", "bonds_angstrom": {"N98": 1.114}, "iao_charge": -0.06, "iao_charge_in_the_clean_stack": -0.85}, {"atom": "N98", "bonds_angstrom": {"N102": 1.114}, "iao_charge": 0.12, "iao_charge_in_the_clean_stack": -0.85}, {"atom": "N99", "bonds_angstrom": {"Ga117": 1.897, "Ga111": 1.899, "Ga84": 1.916}, "bond_angles_degrees": [109.7, 110.5, 111.2], "iao_charge": -0.85, "iao_charge_in_the_clean_stack": -0.86}, {"atom": "N131", "bonds_angstrom": {"Ga144": 1.913, "Ga147": 1.968, "Ga143": 1.982}, "bond_angles_degrees": [116.6, 119.9, 122.0], "iao_charge": -0.57, "iao_charge_in_the_clean_stack": -0.85}, {"atom": "Ga83", "bonds_angstrom": {"N65": 1.858, "N68": 1.864, "N71": 1.869}, "bond_angles_degrees": [118.9, 120.0, 120.0], "iao_charge": 0.91, "iao_charge_in_the_clean_stack": 0.86}, {"atom": "Ga87", "bonds_angstrom": {"N74": 1.856, "N73": 1.865, "N71": 1.87}, "bond_angles_degrees": [118.3, 119.9, 120.5], "iao_charge": 0.89, "iao_charge_in_the_clean_stack": 0.85}, {"atom": "Ga110", "bonds_angstrom": {"N125": 1.853, "N93": 1.879, "N96": 1.88}, "bond_angles_degrees": [113.6, 118.1, 122.4], "iao_charge": 0.9, "iao_charge_in_the_clean_stack": 0.85}, {"atom": "Ga113", "bonds_angstrom": {"N95": 1.877, "N128": 1.905, "N101": 1.905}, "bond_angles_degrees": [111.6, 121.4, 122.0], "iao_charge": 0.91, "iao_charge_in_the_clean_stack": 0.85}], "distances_across_the_defect_angstrom": {"N102–N98": 1.11, "N98–N99": 2.28, "N102–N99": 2.9, "N98–N131": 2.9, "N102–N131": 3.19, "N99–N131": 3.81}, "new_bonds_angstrom": {"N98–N102": 1.11}, "broken_bonds_angstrom": {"Ga83–N98": 3.43, "Ga87–N102": 2.9, "N98–Ga110": 3.66, "N98–Ga113": 3.32, "N102–Ga118": 2.42, "N102–Ga119": 2.47}, "largest_move_of_a_host_atom_angstrom": {"within 5 Å": 1.85, "beyond": 0.21}, "hirshfeld_spins": {"N131": 0.79}, "hyperfine_couplings_MHz": [{"atom": "N131", "isotope": "N-14", "isotropic": 31.8, "principal_values": [-8.3, -8.1, 111.9]}, {"atom": "Ga144", "isotope": "Ga-69", "isotropic": -97.3, "principal_values": [-106.7, -103.4, -81.9]}, {"atom": "Ga147", "isotope": "Ga-69", "isotropic": -103.7, "principal_values": [-106.7, -103.7, -100.6]}, {"atom": "Ga143", "isotope": "Ga-69", "isotropic": -99.5, "principal_values": [-102.8, -98.5, -97.1]}], "localised_orbitals": [{"eV": 0.48, "spin": "down", "filling": 0.0, "share_on_the_near_atoms": 0.86, "largest_shares": {"N131": 0.66}}, {"eV": 1.37, "spin": "up", "filling": 0.0, "share_on_the_near_atoms": 0.74, "largest_shares": {"N98": 0.23, "N102": 0.13, "Ga113": 0.12, "Ga110": 0.07}}, {"eV": 1.37, "spin": "down", "filling": 0.0, "share_on_the_near_atoms": 0.74, "largest_shares": {"N98": 0.23, "N102": 0.13, "Ga113": 0.12, "Ga110": 0.07}}], "included_correction_for_periodic_images_eV": 1.21, "near_atoms_angstrom": {"N98": [0.31, -0.11, -0.34], "N102": [1.31, 0.39, -0.36], "N99": [-1.4, 1.35, -0.73], "N131": [0.03, 0.04, 2.54], "Ga144": [-1.36, 1.34, 2.33], "Ga111": [-3.1, 0.79, -0.08], "Ga117": [-0.95, 3.08, -0.09], "Ga84": [-1.41, 1.33, -2.65], "Ga118": [3.26, -0.96, 0.16], "N71": [-0.1, 0.07, -3.41], "Ga147": [1.89, 0.62, 2.82], "Ga143": [-0.55, -1.83, 2.89], "Ga119": [2.27, 2.61, 0.08], "Ga113": [1.04, -3.29, 0.24], "Ga110": [-2.57, -2.33, 0.08], "N101": [2.54, -2.52, -0.64], "N125": [-2.19, -2.26, 1.89], "Ga87": [1.7, 0.54, -3.23], "Ga83": [-0.52, -1.74, -3.24], "N96": [-3.54, -0.97, -0.8], "N128": [0.78, -3.1, 2.12], "N68": [0.84, -3.02, -3.31], "N73": [3.03, -0.77, -3.34], "N74": [2.16, 2.33, -3.32], "N65": [-2.3, -2.27, -3.36], "N95": [0.36, -4.77, -0.71], "N93": [-2.75, -4.02, -0.72]}}, "change of HSE06's formation energy in a cell of twice the area, eV": 0.34}, {"charge": "+3", "formation_energy_eV": {"HSE06": 4.99, "HISS": 4.62, "r²SCAN": 6.62}, "in_HSE06": {"net_spin_moment_mu_B": 0, "atoms": [{"atom": "N102", "bonds_angstrom": {"N98": 1.115}, "iao_charge": -0.08, "iao_charge_in_the_clean_stack": -0.85}, {"atom": "N98", "bonds_angstrom": {"N102": 1.115}, "iao_charge": 0.15, "iao_charge_in_the_clean_stack": -0.85}, {"atom": "N99", "bonds_angstrom": {"Ga117": 1.89, "Ga111": 1.891, "Ga84": 1.891}, "bond_angles_degrees": [110.8, 111.3, 111.5], "iao_charge": -0.88, "iao_charge_in_the_clean_stack": -0.86}, {"atom": "N131", "bonds_angstrom": {"Ga144": 1.816, "Ga147": 1.881, "Ga143": 1.894}, "bond_angles_degrees": [114.7, 118.2, 119.3], "iao_charge": -0.9, "iao_charge_in_the_clean_stack": -0.85}, {"atom": "Ga83", "bonds_angstrom": {"N65": 1.859, "N68": 1.865, "N71": 1.87}, "bond_angles_degrees": [118.9, 119.7, 119.7], "iao_charge": 0.91, "iao_charge_in_the_clean_stack": 0.86}, {"atom": "Ga87", "bonds_angstrom": {"N74": 1.858, "N73": 1.869, "N71": 1.873}, "bond_angles_degrees": [117.8, 119.3, 119.8], "iao_charge": 0.89, "iao_charge_in_the_clean_stack": 0.85}, {"atom": "Ga110", "bonds_angstrom": {"N125": 1.846, "N96": 1.886, "N93": 1.887}, "bond_angles_degrees": [112.5, 118.1, 123.6], "iao_charge": 0.89, "iao_charge_in_the_clean_stack": 0.85}, {"atom": "Ga113", "bonds_angstrom": {"N95": 1.885, "N128": 1.892, "N101": 1.912}, "bond_angles_degrees": [110.7, 122.1, 122.2], "iao_charge": 0.91, "iao_charge_in_the_clean_stack": 0.85}], "distances_across_the_defect_angstrom": {"N102–N98": 1.11, "N98–N99": 2.38, "N98–N131": 2.65, "N102–N99": 2.97, "N102–N131": 3.15, "N99–N131": 3.69}, "new_bonds_angstrom": {"N98–N102": 1.11}, "broken_bonds_angstrom": {"Ga83–N98": 3.48, "Ga87–N102": 2.7, "N98–Ga110": 3.72, "N98–Ga113": 3.3, "N102–Ga118": 2.42, "N102–Ga119": 2.46}, "largest_move_of_a_host_atom_angstrom": {"within 5 Å": 1.91, "beyond": 0.25}, "localised_orbitals": [{"eV": -0.86, "spin": "both", "filling": 1.0, "share_on_the_near_atoms": 0.57, "largest_shares": {"N99": 0.4}}, {"eV": -0.79, "spin": "both", "filling": 1.0, "share_on_the_near_atoms": 0.58, "largest_shares": {"N131": 0.45, "O229": 0.15}}, {"eV": 1.72, "spin": "both", "filling": 0.0, "share_on_the_near_atoms": 0.7, "largest_shares": {"N98": 0.23, "N102": 0.14, "Ga113": 0.13, "Ga110": 0.07}}, {"eV": 2.24, "spin": "both", "filling": 0.0, "share_on_the_near_atoms": 0.83, "largest_shares": {"N98": 0.35, "N102": 0.25, "Ga87": 0.07}}, {"eV": 2.49, "spin": "both", "filling": 0.0, "share_on_the_near_atoms": 0.56, "largest_shares": {"N98": 0.16, "N102": 0.1, "Ga110": 0.09, "Ga113": 0.06}}], "included_correction_for_periodic_images_eV": 0.62, "near_atoms_angstrom": {"N98": [0.39, -0.1, -0.29], "N102": [1.36, 0.39, -0.49], "N99": [-1.43, 1.37, -0.75], "N131": [0.05, 0.01, 2.34], "Ga144": [-1.28, 1.25, 2.25], "Ga111": [-3.1, 0.8, -0.08], "Ga117": [-0.96, 3.07, -0.09], "Ga84": [-1.42, 1.34, -2.64], "Ga147": [1.78, 0.59, 2.79], "Ga143": [-0.52, -1.72, 2.87], "Ga118": [3.26, -0.96, 0.18], "N71": [-0.1, 0.07, -3.42], "Ga113": [1.04, -3.29, 0.26], "Ga119": [2.26, 2.61, 0.08], "Ga110": [-2.58, -2.32, 0.1], "Ga87": [1.69, 0.54, -3.17], "N101": [2.54, -2.52, -0.64], "N125": [-2.2, -2.27, 1.91], "Ga83": [-0.52, -1.74, -3.22], "N96": [-3.54, -0.97, -0.8], "N128": [0.78, -3.1, 2.13], "N68": [0.83, -3.02, -3.31], "N73": [3.02, -0.76, -3.33], "N74": [2.15, 2.33, -3.32], "N65": [-2.3, -2.26, -3.36], "N95": [0.36, -4.76, -0.7], "N93": [-2.75, -4.01, -0.72]}}, "change of HSE06's formation energy in a cell of twice the area, eV": 0.15, "higher_forms_without_the_electronic_search": {"HSE06": [{"eV_higher": 0.05, "net_spin_moment_mu_B": 0, "new_bonds_angstrom": {"N98–N99": 1.33, "N98–N102": 1.32}, "broken_bonds_angstrom": {"Ga83–N98": 3.35, "N98–Ga110": 3.82, "N98–Ga113": 3.77}}], "r²SCAN": [{"eV_higher": 0.16, "net_spin_moment_mu_B": 0, "new_bonds_angstrom": {"N98–N99": 1.36, "N98–N102": 1.35}, "broken_bonds_angstrom": {"Ga83–N98": 3.4, "N98–Ga110": 3.75, "N98–Ga113": 3.71}}, {"eV_higher": 0.26, "net_spin_moment_mu_B": 0, "new_bonds_angstrom": {"N98–N99": 1.34, "N99–N102": 1.37}, "broken_bonds_angstrom": {"Ga84–N99": 3.35, "N99–Ga111": 3.74, "N99–Ga117": 3.78}}, {"eV_higher": 0.53, "net_spin_moment_mu_B": 0, "new_bonds_angstrom": {"N98–N131": 1.37, "N99–N131": 1.37, "N102–N131": 1.38}, "broken_bonds_angstrom": {"N131–Ga143": 4.08, "N131–Ga144": 3.32, "N131–Ga147": 3.84}}]}}, {"charge": "+2", "formation_energy_eV": {"HSE06": 5.78, "HISS": 5.71, "r²SCAN": 6.99}, "in_HSE06": {"net_spin_moment_mu_B": 1, "atoms": [{"atom": "N102", "bonds_angstrom": {"N98": 1.439, "Ga87": 2.027, "Ga119": 2.04, "Ga118": 2.125}, "bond_angles_degrees": [97.3, 103.4, 106.3, 107.3, 117.2, 123.4], "iao_charge": -0.52, "iao_charge_in_the_clean_stack": -0.85}, {"atom": "N98", "bonds_angstrom": {"N102": 1.439, "N99": 1.444}, "bond_angles_degrees": [117.8], "iao_charge": -0.07, "iao_charge_in_the_clean_stack": -0.85}, {"atom": "N99", "bonds_angstrom": {"N98": 1.444, "Ga84": 2.026, "Ga117": 2.029, "Ga111": 2.163}, "bond_angles_degrees": [100.2, 100.4, 106.8, 107.3, 117.6, 122.2], "iao_charge": -0.53, "iao_charge_in_the_clean_stack": -0.86}, {"atom": "N131", "bonds_angstrom": {"Ga144": 1.795, "Ga147": 1.877, "Ga143": 1.881}, "bond_angles_degrees": [116.0, 118.0, 121.3], "iao_charge": -0.9, "iao_charge_in_the_clean_stack": -0.85}, {"atom": "Ga83", "bonds_angstrom": {"N71": 1.865, "N68": 1.866, "N65": 1.869}, "bond_angles_degrees": [117.7, 118.6, 119.6], "iao_charge": 0.91, "iao_charge_in_the_clean_stack": 0.86}, {"atom": "Ga110", "bonds_angstrom": {"N125": 1.847, "N93": 1.889, "N96": 1.891}, "bond_angles_degrees": [113.2, 118.8, 122.4], "iao_charge": 0.89, "iao_charge_in_the_clean_stack": 0.85}, {"atom": "Ga113", "bonds_angstrom": {"N95": 1.889, "N128": 1.899, "N101": 1.899}, "bond_angles_degrees": [111.2, 120.9, 121.4], "iao_charge": 0.9, "iao_charge_in_the_clean_stack": 0.85}], "distances_across_the_defect_angstrom": {"N102–N98": 1.44, "N98–N99": 1.44, "N102–N99": 2.47, "N98–N131": 2.97, "N102–N131": 3.49, "N99–N131": 3.55}, "new_bonds_angstrom": {"N98–N99": 1.44, "N98–N102": 1.44}, "broken_bonds_angstrom": {"Ga83–N98": 3.28, "N98–Ga110": 3.69, "N98–Ga113": 3.67}, "largest_move_of_a_host_atom_angstrom": {"within 5 Å": 2.01, "beyond": 0.27}, "hirshfeld_spins": {"N98": 0.61}, "hyperfine_couplings_MHz": [{"atom": "Ga87", "isotope": "Ga-69", "isotropic": 192.6, "principal_values": [179.0, 179.9, 219.0]}, {"atom": "Ga84", "isotope": "Ga-69", "isotropic": 188.7, "principal_values": [175.1, 175.8, 215.1]}, {"atom": "N98", "isotope": "N-14", "isotropic": 52.1, "principal_values": [12.3, 12.6, 131.5]}, {"atom": "N131", "isotope": "N-14", "isotropic": 5.5, "principal_values": [3.5, 3.5, 9.5]}], "localised_orbitals": [{"eV": -0.59, "spin": "up", "filling": 1.0, "share_on_the_near_atoms": 0.7, "largest_shares": {"N131": 0.33, "N98": 0.12, "O229": 0.08, "N102": 0.07}}, {"eV": -0.31, "spin": "down", "filling": 1.0, "share_on_the_near_atoms": 0.76, "largest_shares": {"N131": 0.58}}, {"eV": 0.0, "spin": "up", "filling": 1.0, "share_on_the_near_atoms": 0.78, "largest_shares": {"N98": 0.26, "N131": 0.25, "N102": 0.08, "N99": 0.08}}, {"eV": 2.34, "spin": "down", "filling": 0.0, "share_on_the_near_atoms": 0.5, "largest_shares": {"Ga113": 0.16, "Ga110": 0.14, "Ga83": 0.12, "N98": 0.1}}, {"eV": 2.36, "spin": "up", "filling": 0.0, "share_on_the_near_atoms": 0.48, "largest_shares": {"Ga113": 0.19, "Ga110": 0.16, "Ga83": 0.1, "N98": 0.06}}, {"eV": 2.84, "spin": "down", "filling": 0.0, "share_on_the_near_atoms": 0.8, "largest_shares": {"N98": 0.45}}], "included_correction_for_periodic_images_eV": 0.28, "near_atoms_angstrom": {"N98": [0.0, 0.19, -0.52], "N102": [1.37, 0.59, -0.73], "N99": [-1.03, 1.19, -0.74], "N131": [0.03, 0.02, 2.44], "Ga144": [-1.26, 1.26, 2.35], "Ga118": [2.87, -0.7, 0.03], "Ga111": [-3.03, 0.72, -0.06], "Ga119": [2.15, 2.34, -0.02], "Ga117": [-0.85, 3.09, -0.06], "Ga87": [1.68, 0.55, -2.73], "Ga84": [-1.34, 1.3, -2.74], "Ga147": [1.78, 0.6, 2.79], "Ga143": [-0.52, -1.72, 2.88], "Ga113": [0.99, -3.25, 0.23], "N71": [-0.05, 0.06, -3.44], "Ga110": [-2.59, -2.36, 0.1], "N101": [2.49, -2.49, -0.65], "Ga83": [-0.5, -1.72, -3.14], "N125": [-2.21, -2.28, 1.91], "N96": [-3.54, -1.0, -0.79], "N128": [0.76, -3.1, 2.11], "N68": [0.83, -3.02, -3.3], "N65": [-2.28, -2.27, -3.34], "N95": [0.35, -4.76, -0.7], "N93": [-2.76, -4.05, -0.72]}}, "change of HSE06's formation energy in a cell of twice the area, eV": -0.02, "higher_forms_without_the_electronic_search": {"HSE06": [{"eV_higher": 0.04, "net_spin_moment_mu_B": 1, "new_bonds_angstrom": {"N98–N131": 1.43, "N99–N131": 1.43, "N102–N131": 1.43}, "broken_bonds_angstrom": {"N131–Ga143": 4.03, "N131–Ga144": 3.22, "N131–Ga147": 3.76}}], "r²SCAN": [{"eV_higher": 0.08, "net_spin_moment_mu_B": 1, "new_bonds_angstrom": {"N98–N131": 1.45, "N99–N131": 1.44, "N102–N131": 1.45}, "broken_bonds_angstrom": {"N131–Ga143": 3.97, "N131–Ga144": 3.21, "N131–Ga147": 3.75}}, {"eV_higher": 0.28, "net_spin_moment_mu_B": 1, "new_bonds_angstrom": {"N98–N102": 1.24}, "broken_bonds_angstrom": {"N98–Ga110": 3.31, "N102–Ga119": 3.39}}, {"eV_higher": 0.35, "net_spin_moment_mu_B": 1, "new_bonds_angstrom": {"N98–N99": 1.32, "N99–N102": 1.33}, "broken_bonds_angstrom": {"Ga84–N99": 3.54, "N99–Ga111": 3.64, "N99–Ga117": 3.66}}]}}, {"charge": "+1", "formation_energy_eV": {"HSE06": 6.9, "HISS": 6.49, "r²SCAN": 7.15}, "in_HSE06": {"net_spin_moment_mu_B": 0, "atoms": [{"atom": "N102", "bonds_angstrom": {"Ga118": 1.937, "Ga119": 1.938, "Ga87": 1.959}, "bond_angles_degrees": [114.1, 115.6, 116.3], "iao_charge": -0.58, "iao_charge_in_the_clean_stack": -0.85}, {"atom": "N98", "bonds_angstrom": {"Ga113": 1.935, "Ga110": 1.935, "Ga83": 1.955}, "bond_angles_degrees": [113.2, 115.6, 118.4], "iao_charge": -0.58, "iao_charge_in_the_clean_stack": -0.85}, {"atom": "N99", "bonds_angstrom": {"Ga117": 1.941, "Ga111": 1.945, "Ga84": 1.955}, "bond_angles_degrees": [114.0, 114.5, 117.2], "iao_charge": -0.59, "iao_charge_in_the_clean_stack": -0.86}, {"atom": "N131", "bonds_angstrom": {"Ga144": 1.906, "Ga147": 1.979, "Ga143": 1.999}, "bond_angles_degrees": [116.7, 119.9, 122.1], "iao_charge": -0.56, "iao_charge_in_the_clean_stack": -0.85}], "distances_across_the_defect_angstrom": {"N102–N99": 3.57, "N102–N98": 3.58, "N98–N99": 3.59, "N102–N131": 3.84, "N98–N131": 3.9, "N99–N131": 3.91}, "largest_move_of_a_host_atom_angstrom": {"within 5 Å": 0.51, "beyond": 0.15}, "hirshfeld_spins": {"N131": -0.8, "N98": 0.76, "N102": 0.76, "N99": -0.75}, "localised_orbitals": [{"eV": 1.1, "spin": "up", "filling": 0.0, "share_on_the_near_atoms": 0.82, "largest_shares": {"N131": 0.37, "N99": 0.31, "Ga144": 0.06}}, {"eV": 1.28, "spin": "down", "filling": 0.0, "share_on_the_near_atoms": 0.82, "largest_shares": {"N102": 0.37, "N98": 0.33}}, {"eV": 1.53, "spin": "up", "filling": 0.0, "share_on_the_near_atoms": 0.86, "largest_shares": {"N99": 0.4, "N131": 0.35}}], "included_correction_for_periodic_images_eV": 0.09, "near_atoms_angstrom": {"N102": [1.94, 0.6, -0.77], "N98": [-0.54, -1.98, -0.78], "N99": [-1.52, 1.47, -0.79], "N131": [0.02, 0.04, 2.51], "Ga144": [-1.36, 1.34, 2.31], "Ga118": [3.06, -0.77, 0.02], "Ga113": [0.83, -3.05, 0.06], "Ga110": [-2.3, -2.26, -0.01], "Ga119": [2.22, 2.37, -0.02], "Ga87": [1.72, 0.53, -2.71], "Ga83": [-0.49, -1.75, -2.72], "Ga111": [-3.18, 0.75, -0.06], "Ga117": [-0.9, 3.17, -0.07], "Ga84": [-1.37, 1.31, -2.73], "N71": [-0.05, 0.04, -3.32], "Ga147": [1.9, 0.62, 2.77], "Ga143": [-0.57, -1.84, 2.85]}}, "change of HSE06's formation energy in a cell of twice the area, eV": 0.0, "higher_forms_without_the_electronic_search": {"HSE06": [{"eV_higher": 0.04, "net_spin_moment_mu_B": 4}], "r²SCAN": [{"eV_higher": 0.04, "net_spin_moment_mu_B": 4}, {"eV_higher": 0.13, "net_spin_moment_mu_B": 0, "new_bonds_angstrom": {"N98–N102": 1.24}, "broken_bonds_angstrom": {"N98–Ga110": 3.31, "N102–Ga119": 3.38}}, {"eV_higher": 0.42, "net_spin_moment_mu_B": 0, "new_bonds_angstrom": {"N98–N99": 1.37, "N99–N102": 1.38}, "broken_bonds_angstrom": {"Ga84–N99": 3.2, "N99–Ga111": 3.42, "N99–Ga117": 3.44}}, {"eV_higher": 0.5, "net_spin_moment_mu_B": 0, "new_bonds_angstrom": {"N98–N99": 1.38, "N98–N102": 1.37}, "broken_bonds_angstrom": {"Ga83–N98": 3.19, "N98–Ga110": 3.43, "N98–Ga113": 3.39}}, {"eV_higher": 1.28, "net_spin_moment_mu_B": 0}]}}, {"charge": "0", "formation_energy_eV": {"HSE06": 7.43, "HISS": 7.47, "r²SCAN": 7.13}, "in_HSE06": {"net_spin_moment_mu_B": 3, "atoms": [{"atom": "N102", "bonds_angstrom": {"Ga118": 1.931, "Ga119": 1.933, "Ga87": 1.945}, "bond_angles_degrees": [114.9, 115.3, 116.6], "iao_charge": -0.58, "iao_charge_in_the_clean_stack": -0.85}, {"atom": "N98", "bonds_angstrom": {"Ga113": 1.93, "Ga110": 1.931, "Ga83": 1.942}, "bond_angles_degrees": [113.8, 115.5, 118.8], "iao_charge": -0.58, "iao_charge_in_the_clean_stack": -0.85}, {"atom": "N99", "bonds_angstrom": {"Ga117": 1.915, "Ga111": 1.925, "Ga84": 1.957}, "bond_angles_degrees": [104.5, 104.7, 117.3], "iao_charge": -0.88, "iao_charge_in_the_clean_stack": -0.86}, {"atom": "N131", "bonds_angstrom": {"Ga144": 1.906, "Ga147": 1.968, "Ga143": 1.989}, "bond_angles_degrees": [117.1, 120.3, 121.8], "iao_charge": -0.57, "iao_charge_in_the_clean_stack": -0.85}], "distances_across_the_defect_angstrom": {"N102–N99": 3.44, "N98–N99": 3.46, "N99–N131": 3.54, "N102–N98": 3.59, "N102–N131": 3.71, "N98–N131": 3.76}, "largest_move_of_a_host_atom_angstrom": {"within 5 Å": 0.45, "beyond": 0.11}, "hirshfeld_spins": {"N131": 0.8, "N98": 0.76, "N102": 0.76}, "hyperfine_couplings_MHz": [{"atom": "N102", "isotope": "N-14", "isotropic": 11.9, "principal_values": [-1.1, -1.1, 37.9]}, {"atom": "N98", "isotope": "N-14", "isotropic": 11.7, "principal_values": [-1.3, -1.3, 37.7]}, {"atom": "N131", "isotope": "N-14", "isotropic": 10.6, "principal_values": [-2.9, -2.8, 37.6]}, {"atom": "N99", "isotope": "N-14", "isotropic": 5.5, "principal_values": [3.7, 3.9, 8.9]}], "localised_orbitals": [{"eV": 1.62, "spin": "down", "filling": 0.0, "share_on_the_near_atoms": 0.83, "largest_shares": {"N131": 0.27, "N102": 0.2, "N98": 0.18, "N99": 0.09}}, {"eV": 2.1, "spin": "down", "filling": 0.0, "share_on_the_near_atoms": 0.87, "largest_shares": {"N131": 0.44, "N98": 0.18, "N102": 0.14}}, {"eV": 2.16, "spin": "down", "filling": 0.0, "share_on_the_near_atoms": 0.83, "largest_shares": {"N102": 0.36, "N98": 0.34}}], "included_correction_for_periodic_images_eV": 0.0, "near_atoms_angstrom": {"N99": [-1.4, 1.36, -0.58], "N102": [1.95, 0.6, -0.77], "N98": [-0.54, -1.99, -0.77], "N131": [0.05, 0.01, 2.36], "Ga144": [-1.29, 1.25, 1.81], "Ga84": [-1.35, 1.29, -2.53], "Ga118": [3.06, -0.77, 0.02], "Ga113": [0.83, -3.05, 0.07], "Ga110": [-2.3, -2.24, -0.02], "Ga119": [2.2, 2.37, -0.03], "Ga87": [1.72, 0.53, -2.7], "Ga83": [-0.49, -1.74, -2.7], "Ga111": [-3.18, 0.78, -0.13], "Ga117": [-0.93, 3.16, -0.14], "N71": [-0.05, 0.04, -3.3], "Ga147": [1.88, 0.61, 2.73], "Ga143": [-0.56, -1.83, 2.82]}}, "change of HSE06's formation energy in a cell of twice the area, eV": 0.0, "higher_forms_without_the_electronic_search": {"r²SCAN": [{"eV_higher": 0.09, "net_spin_moment_mu_B": 3, "broken_bonds_angstrom": {"Ga136–O153": 2.76, "Ga149–O152": 3.04}}]}}, {"charge": "−1", "formation_energy_eV": {"HSE06": 8.53, "HISS": 8.98, "r²SCAN": 7.73}, "in_HSE06": {"net_spin_moment_mu_B": 2, "atoms": [{"atom": "N102", "bonds_angstrom": {"Ga118": 1.92, "Ga119": 1.933, "Ga87": 1.935}, "bond_angles_degrees": [114.3, 116.3, 117.4], "iao_charge": -0.57, "iao_charge_in_the_clean_stack": -0.85}, {"atom": "N98", "bonds_angstrom": {"Ga110": 1.93, "Ga113": 1.934, "Ga83": 1.936}, "bond_angles_degrees": [112.9, 115.7, 120.2], "iao_charge": -0.57, "iao_charge_in_the_clean_stack": -0.85}, {"atom": "N99", "bonds_angstrom": {"Ga84": 1.876, "Ga117": 1.88, "Ga111": 1.884}, "bond_angles_degrees": [110.3, 110.4, 113.9], "iao_charge": -0.91, "iao_charge_in_the_clean_stack": -0.86}, {"atom": "N131", "bonds_angstrom": {"Ga144": 1.804, "Ga147": 1.872, "Ga143": 1.887}, "bond_angles_degrees": [116.0, 118.4, 121.6], "iao_charge": -0.91, "iao_charge_in_the_clean_stack": -0.85}, {"atom": "Ga136", "bonds_angstrom": {"N129": 1.876, "N122": 1.901, "N121": 1.903}, "bond_angles_degrees": [112.8, 116.2, 119.8], "iao_charge": 0.97, "iao_charge_in_the_clean_stack": 0.96}, {"atom": "O153", "bonds_angstrom": {"Si185": 1.631, "Ga150": 1.847}, "bond_angles_degrees": [116.8], "iao_charge": -0.86, "iao_charge_in_the_clean_stack": -0.81}, {"atom": "Ga149", "bonds_angstrom": {"N123": 1.871, "N133": 1.891, "N135": 1.894}, "bond_angles_degrees": [113.8, 118.0, 118.1], "iao_charge": 0.98, "iao_charge_in_the_clean_stack": 0.98}, {"atom": "O152", "bonds_angstrom": {"Si201": 1.597, "Ga148": 1.807}, "bond_angles_degrees": [127.7], "iao_charge": -0.87, "iao_charge_in_the_clean_stack": -0.81}], "distances_across_the_defect_angstrom": {"N102–N99": 3.45, "N98–N99": 3.47, "N102–N98": 3.58, "N99–N131": 3.69, "N102–N131": 3.73, "N98–N131": 3.76}, "broken_bonds_angstrom": {"Ga136–O153": 2.84, "Ga149–O152": 3.14}, "largest_move_of_a_host_atom_angstrom": {"within 5 Å": 0.37, "beyond": 0.84}, "hirshfeld_spins": {"N98": 0.76, "N102": 0.75}, "hyperfine_couplings_MHz": [{"atom": "N102", "isotope": "N-14", "isotropic": 18.6, "principal_values": [-0.9, -0.8, 57.6]}, {"atom": "N98", "isotope": "N-14", "isotropic": 18.3, "principal_values": [-1.3, -1.2, 57.4]}, {"atom": "N99", "isotope": "N-14", "isotropic": 4.9, "principal_values": [3.0, 3.3, 8.3]}, {"atom": "N104", "isotope": "N-14", "isotropic": 3.0, "principal_values": [1.8, 1.8, 5.4]}], "localised_orbitals": [{"eV": 0.27, "spin": "up", "filling": 1.0, "share_on_the_near_atoms": 0.51, "largest_shares": {"N99": 0.22, "N131": 0.17, "H155": 0.06, "N97": 0.05}}, {"eV": 0.28, "spin": "down", "filling": 1.0, "share_on_the_near_atoms": 0.41, "largest_shares": {"N131": 0.17, "N99": 0.14, "H155": 0.12, "N125": 0.05}}, {"eV": 0.53, "spin": "up", "filling": 1.0, "share_on_the_near_atoms": 0.8, "largest_shares": {"N131": 0.45, "N99": 0.24}}, {"eV": 0.69, "spin": "down", "filling": 1.0, "share_on_the_near_atoms": 0.81, "largest_shares": {"N131": 0.39, "N99": 0.31}}, {"eV": 2.12, "spin": "down", "filling": 0.0, "share_on_the_near_atoms": 0.83, "largest_shares": {"N102": 0.4, "N98": 0.25}}, {"eV": 2.45, "spin": "down", "filling": 0.0, "share_on_the_near_atoms": 0.83, "largest_shares": {"N98": 0.44, "N102": 0.28}}], "included_correction_for_periodic_images_eV": 0.01, "near_atoms_angstrom": {"N99": [-1.41, 1.41, -0.73], "N98": [-0.52, -1.94, -0.78], "N102": [1.96, 0.65, -0.79], "N131": [0.05, 0.05, 2.37], "Ga144": [-1.25, 1.27, 2.13], "Ga113": [0.85, -3.0, 0.1], "Ga118": [3.03, -0.72, 0.02], "Ga110": [-2.27, -2.18, 0.0], "Ga111": [-3.09, 0.84, -0.11], "Ga83": [-0.47, -1.69, -2.7], "Ga84": [-1.35, 1.35, -2.61], "Ga87": [1.71, 0.58, -2.71], "Ga117": [-0.91, 3.12, -0.12], "Ga119": [2.2, 2.41, -0.02], "Ga143": [-0.52, -1.69, 2.83], "N71": [-0.04, 0.08, -3.34], "Ga147": [1.78, 0.64, 2.76], "N133": [3.06, -0.7, 1.99], "Ga149": [4.88, -0.22, 2.24], "Ga150": [4.06, 2.91, 2.51], "N123": [-5.29, -1.45, 1.74], "N121": [-3.93, 3.89, 2.04], "N135": [5.36, 1.58, 1.93], "N122": [-4.49, -4.51, 1.88], "N129": [4.39, 4.67, 1.73], "Ga148": [5.68, -3.19, 2.45], "O153": [4.81, 3.45, 4.11], "Si201": [4.31, -2.67, 5.13], "O152": [5.57, -2.61, 4.15], "Si185": [3.86, 4.3, 5.12], "Ga136": [-5.35, 5.14, 2.25]}}, "change of HSE06's formation energy in a cell of twice the area, eV": 0.12, "higher_forms_without_the_electronic_search": {"r²SCAN": [{"eV_higher": 0.03, "net_spin_moment_mu_B": 2}, {"eV_higher": 0.19, "net_spin_moment_mu_B": 2, "new_bonds_angstrom": {"N99–Ga144": 2.27}, "broken_bonds_angstrom": {"Ga136–O153": 2.77, "Ga149–O152": 3.18}}, {"eV_higher": 0.74, "net_spin_moment_mu_B": 0}, {"eV_higher": 2.38, "net_spin_moment_mu_B": 0, "new_bonds_angstrom": {"N131–O229": 1.58, "Ga144–O154": 2.1}, "broken_bonds_angstrom": {"Ga137–O151": 2.83, "Ga150–O153": 2.97}}]}}, {"charge": "−2", "formation_energy_eV": {"HSE06": 10.18, "HISS": 11.11, "r²SCAN": 8.9}, "in_HSE06": {"net_spin_moment_mu_B": 1, "atoms": [{"atom": "N102", "bonds_angstrom": {"Ga118": 1.843, "Ga87": 1.853, "Ga119": 1.862}, "bond_angles_degrees": [111.7, 113.4, 114.7], "iao_charge": -0.91, "iao_charge_in_the_clean_stack": -0.85}, {"atom": "N98", "bonds_angstrom": {"Ga110": 1.925, "Ga113": 1.929, "Ga83": 1.931}, "bond_angles_degrees": [113.7, 116.2, 120.1], "iao_charge": -0.57, "iao_charge_in_the_clean_stack": -0.85}, {"atom": "N99", "bonds_angstrom": {"Ga111": 1.867, "Ga84": 1.867, "Ga117": 1.87}, "bond_angles_degrees": [110.4, 111.7, 116.1], "iao_charge": -0.92, "iao_charge_in_the_clean_stack": -0.86}, {"atom": "N131", "bonds_angstrom": {"Ga144": 1.797, "Ga147": 1.871, "Ga143": 1.875}, "bond_angles_degrees": [117.2, 119.0, 122.3], "iao_charge": -0.92, "iao_charge_in_the_clean_stack": -0.85}, {"atom": "Ga136", "bonds_angstrom": {"N129": 1.872, "N122": 1.897, "N121": 1.901}, "bond_angles_degrees": [113.3, 116.6, 120.1], "iao_charge": 0.96, "iao_charge_in_the_clean_stack": 0.96}, {"atom": "O153", "bonds_angstrom": {"Si185": 1.626, "Ga150": 1.852}, "bond_angles_degrees": [117.3], "iao_charge": -0.86, "iao_charge_in_the_clean_stack": -0.81}, {"atom": "Ga149", "bonds_angstrom": {"N123": 1.874, "N133": 1.88, "N135": 1.891}, "bond_angles_degrees": [114.1, 118.9, 119.1], "iao_charge": 0.97, "iao_charge_in_the_clean_stack": 0.98}, {"atom": "O152", "bonds_angstrom": {"Si201": 1.594, "Ga148": 1.809}, "bond_angles_degrees": [127.0], "iao_charge": -0.87, "iao_charge_in_the_clean_stack": -0.81}], "distances_across_the_defect_angstrom": {"N102–N99": 3.4, "N102–N98": 3.48, "N98–N99": 3.51, "N102–N131": 3.71, "N99–N131": 3.76, "N98–N131": 3.82}, "broken_bonds_angstrom": {"Ga136–O153": 2.89, "Ga149–O152": 3.26}, "largest_move_of_a_host_atom_angstrom": {"within 5 Å": 0.43, "beyond": 0.93}, "hirshfeld_spins": {"N98": 0.76}, "hyperfine_couplings_MHz": [{"atom": "N98", "isotope": "N-14", "isotropic": 37.7, "principal_values": [-1.7, -1.6, 116.3]}, {"atom": "Ga113", "isotope": "Ga-69", "isotropic": -110.0, "principal_values": [-111.7, -111.0, -107.4]}, {"atom": "Ga83", "isotope": "Ga-69", "isotropic": -103.4, "principal_values": [-109.1, -105.2, -95.8]}, {"atom": "Ga110", "isotope": "Ga-69", "isotropic": -96.5, "principal_values": [-98.6, -96.6, -94.1]}], "localised_orbitals": [{"eV": 1.04, "spin": "up", "filling": 1.0, "share_on_the_near_atoms": 0.83, "largest_shares": {"N131": 0.47, "N99": 0.19}}, {"eV": 1.07, "spin": "down", "filling": 1.0, "share_on_the_near_atoms": 0.83, "largest_shares": {"N131": 0.47, "N99": 0.19}}, {"eV": 1.25, "spin": "up", "filling": 1.0, "share_on_the_near_atoms": 0.76, "largest_shares": {"N102": 0.44, "N99": 0.2}}, {"eV": 1.31, "spin": "down", "filling": 1.0, "share_on_the_near_atoms": 0.78, "largest_shares": {"N102": 0.44, "N99": 0.21}}, {"eV": 2.77, "spin": "down", "filling": 0.0, "share_on_the_near_atoms": 0.83, "largest_shares": {"N98": 0.69}}], "included_correction_for_periodic_images_eV": 0.26, "near_atoms_angstrom": {"N102": [1.84, 0.61, -0.75], "N98": [-0.51, -1.94, -0.78], "N99": [-1.46, 1.44, -0.73], "N131": [0.03, 0.06, 2.43], "Ga144": [-1.25, 1.27, 2.1], "Ga118": [2.97, -0.65, -0.03], "Ga113": [0.86, -2.98, 0.09], "Ga110": [-2.26, -2.17, 0.0], "Ga119": [2.17, 2.31, -0.06], "Ga87": [1.73, 0.58, -2.6], "Ga83": [-0.46, -1.67, -2.69], "Ga84": [-1.34, 1.34, -2.59], "Ga111": [-3.11, 0.85, -0.11], "Ga117": [-0.91, 3.12, -0.13], "Ga147": [1.78, 0.65, 2.74], "Ga143": [-0.52, -1.69, 2.84], "N71": [-0.03, 0.09, -3.35], "N133": [3.05, -0.7, 1.98], "Ga149": [4.86, -0.21, 2.2], "Ga150": [4.05, 2.91, 2.5], "N123": [-5.29, -1.45, 1.76], "N121": [-3.93, 3.9, 2.04], "N135": [5.36, 1.59, 1.92], "N122": [-4.48, -4.51, 1.87], "N129": [4.39, 4.68, 1.74], "Ga148": [5.68, -3.2, 2.44], "O153": [4.79, 3.43, 4.11], "Si201": [4.33, -2.69, 5.13], "O152": [5.61, -2.69, 4.18], "Si185": [3.85, 4.3, 5.12], "Ga136": [-5.34, 5.15, 2.23]}}, "change of HSE06's formation energy in a cell of twice the area, eV": 0.22, "higher_forms_without_the_electronic_search": {"r²SCAN": [{"eV_higher": 0.17, "net_spin_moment_mu_B": 1}]}}, {"charge": "−3", "formation_energy_eV": {"HSE06": 12.37, "HISS": 13.8, "r²SCAN": 10.58}, "in_HSE06": {"net_spin_moment_mu_B": 0, "atoms": [{"atom": "N102", "bonds_angstrom": {"Ga118": 1.836, "Ga87": 1.845, "Ga119": 1.847}, "bond_angles_degrees": [113.4, 114.9, 115.0], "iao_charge": -0.91, "iao_charge_in_the_clean_stack": -0.85}, {"atom": "N98", "bonds_angstrom": {"Ga83": 1.844, "Ga110": 1.845, "Ga113": 1.846}, "bond_angles_degrees": [112.2, 114.6, 117.4], "iao_charge": -0.91, "iao_charge_in_the_clean_stack": -0.85}, {"atom": "N99", "bonds_angstrom": {"Ga117": 1.859, "Ga111": 1.863, "Ga84": 1.863}, "bond_angles_degrees": [111.3, 111.4, 118.0], "iao_charge": -0.92, "iao_charge_in_the_clean_stack": -0.86}, {"atom": "N131", "bonds_angstrom": {"Ga144": 1.794, "Ga147": 1.864, "Ga143": 1.876}, "bond_angles_degrees": [117.3, 119.6, 122.8], "iao_charge": -0.92, "iao_charge_in_the_clean_stack": -0.85}, {"atom": "Ga136", "bonds_angstrom": {"N129": 1.872, "N122": 1.89, "N121": 1.899}, "bond_angles_degrees": [113.5, 117.3, 120.0], "iao_charge": 0.96, "iao_charge_in_the_clean_stack": 0.96}, {"atom": "O153", "bonds_angstrom": {"Si185": 1.622, "Ga150": 1.853}, "bond_angles_degrees": [117.6], "iao_charge": -0.87, "iao_charge_in_the_clean_stack": -0.81}, {"atom": "Ga149", "bonds_angstrom": {"N123": 1.872, "N133": 1.878, "N135": 1.892}, "bond_angles_degrees": [114.3, 119.3, 119.4], "iao_charge": 0.96, "iao_charge_in_the_clean_stack": 0.98}, {"atom": "O152", "bonds_angstrom": {"Si201": 1.591, "Ga148": 1.813}, "bond_angles_degrees": [126.5], "iao_charge": -0.88, "iao_charge_in_the_clean_stack": -0.81}], "distances_across_the_defect_angstrom": {"N102–N98": 3.45, "N102–N99": 3.45, "N98–N99": 3.48, "N102–N131": 3.78, "N98–N131": 3.8, "N99–N131": 3.81}, "broken_bonds_angstrom": {"Ga136–O153": 2.93, "Ga149–O152": 3.3}, "largest_move_of_a_host_atom_angstrom": {"within 5 Å": 0.48, "beyond": 0.96}, "localised_orbitals": [{"eV": 0.98, "spin": "both", "filling": 1.0, "share_on_the_near_atoms": 0.44, "largest_shares": {"N131": 0.13, "N99": 0.11, "H155": 0.1, "N125": 0.07}}, {"eV": 1.46, "spin": "both", "filling": 1.0, "share_on_the_near_atoms": 0.84, "largest_shares": {"N131": 0.5, "N99": 0.15}}, {"eV": 1.7, "spin": "both", "filling": 1.0, "share_on_the_near_atoms": 0.79, "largest_shares": {"N102": 0.29, "N99": 0.22, "N98": 0.16}}, {"eV": 1.85, "spin": "both", "filling": 1.0, "share_on_the_near_atoms": 0.78, "largest_shares": {"N98": 0.39, "N102": 0.22, "N99": 0.07}}], "included_correction_for_periodic_images_eV": 0.68, "near_atoms_angstrom": {"N98": [-0.5, -1.86, -0.75], "N102": [1.88, 0.63, -0.76], "N99": [-1.47, 1.47, -0.73], "N131": [0.03, 0.07, 2.48], "Ga144": [-1.25, 1.27, 2.07], "Ga118": [2.96, -0.66, -0.04], "Ga113": [0.79, -2.93, 0.03], "Ga110": [-2.17, -2.16, -0.04], "Ga83": [-0.46, -1.69, -2.59], "Ga87": [1.72, 0.57, -2.6], "Ga119": [2.18, 2.31, -0.06], "Ga84": [-1.33, 1.33, -2.58], "Ga111": [-3.11, 0.83, -0.12], "Ga117": [-0.91, 3.15, -0.14], "Ga143": [-0.52, -1.69, 2.81], "Ga147": [1.78, 0.65, 2.74], "N71": [-0.03, 0.08, -3.35], "N133": [3.05, -0.7, 1.98], "Ga149": [4.85, -0.21, 2.17], "Ga150": [4.05, 2.9, 2.49], "N123": [-5.29, -1.46, 1.76], "N121": [-3.92, 3.89, 2.03], "N135": [5.36, 1.59, 1.92], "N122": [-4.48, -4.51, 1.87], "N129": [4.4, 4.68, 1.74], "Ga148": [5.68, -3.2, 2.44], "O153": [4.77, 3.4, 4.13], "Si201": [4.33, -2.7, 5.12], "O152": [5.62, -2.72, 4.18], "Si185": [3.85, 4.3, 5.12], "Ga136": [-5.33, 5.15, 2.22]}}, "change of HSE06's formation energy in a cell of twice the area, eV": 0.34}], "to_add_to_HSE06's_formation_energies_eV": {"with Ga from GaN that is in equilibrium with the element N": -1.12}, "charges_tried_and_not_held": {"r²SCAN": {"+4": "the charge or a change of bonds went elsewhere in the stack"}}, "agreement_of_the_functionals": {"formation_energies_of_one_sign": "8 of 8"}, "run_times": ["r²SCAN relaxation in our DFT code, 51 runs (265 to 266 atoms): 59 to 1,702 s each on 16 vCPUs (AMD EPYC, AMD EPYC 9755, Intel Xeon, Intel Xeon 6975P-C).", "search of the defect's forms with the learned potential PET-MAD, 2 runs (265 atoms): 470 to 647 s each on 16 vCPUs (AMD EPYC).", "r²SCAN single point with a search for lower states in our DFT code, 9 runs (265 to 266 atoms): 199 to 1,689 s each on 16 vCPUs (AMD EPYC, AMD EPYC 9755, Intel Xeon).", "r²SCAN rough single points on the proposed forms in our DFT code, 4 runs (265 atoms): 51 to 254 s each on 16 vCPUs (AMD EPYC 9755, AMD EPYC 9R45, Intel Xeon 6975P-C).", "relaxations with a learned potential, and not DFT, 14 runs (265 atoms): 7 to 20 s each on one shared H100.", "HSE06 relaxation in our DFT code, 5 runs (265 to 266 atoms): 371 to 3,363 s each on 16 vCPUs (AMD EPYC, Intel Xeon).", "HSE06 single point with a search for lower states in our DFT code (266 atoms): 41 s on one H200.", "HSE06 relaxation in our DFT code, 7 runs (265 atoms): 440 to 1,085 s each on 32 vCPUs (AMD EPYC, Intel Xeon).", "HSE06 single point with a search for lower states in our DFT code, 16 runs (265 atoms): 769 to 5,997 s each on 32 vCPUs (AMD EPYC, Intel Xeon).", "HISS single point with a search for lower states in our DFT code, 5 runs (265 atoms): 60 to 110 s each on one H100.", "HISS single point with a search for lower states in our DFT code (266 atoms): 93 s on one H200.", "HISS single point with a search for lower states in our DFT code, 3 runs (265 atoms): 716 to 1,839 s each on 32 vCPUs (AMD EPYC, Intel Xeon).", "TASK single point with a search for lower states in our DFT code, 9 runs (265 to 266 atoms): 142 to 1,394 s each on 16 vCPUs (AMD EPYC, Intel Xeon, Intel Xeon 6975P-C).", "HSE06 single point with a search for lower states in our DFT code, 3 runs (265 atoms): 42 to 94 s each on one H100.", "HSE06 relaxation in our DFT code (532 atoms): 36 s on one H200.", "HSE06 relaxation in our DFT code, 8 runs (531 atoms): 46 to 159 s each on one H100."]}